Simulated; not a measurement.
{"formula": "In3HfBr7", "space_group": "Cm", "property": "electric field gradients and quadrupole couplings", "method": {"name": "r²SCAN+rVV10", "program": "dft", "known_error": "In our tests on 74 crystals, 83 quadrupole couplings of various elements lay typically 10% from the measured ones, and within 25% four times in five, though small ones can be far off."}, "notes": ["The gradients are for atoms at rest. Vzz is the tensor's principal value of largest size. A coupling is the size of eQVzz/h, for the isotope's tabulated quadrupole moment Q (Stone, IAEA, INDC(NDS)-0833, 2021). A site's number counts its element's sites in the structure's order.", "Spin–orbit coupling is left out, which can move the gradients at and beside In and Hf. In our tests it moved some heavy elements' by next to nothing, and Bi's in Bi₂Se₃ by over half.", "The remaining notes are on the crystal's structure and ground state.", "The gap of a halide in r²SCAN+rVV10 is typically 25 to 35% too narrow, by our tests."], "caution": "Some of these results are doubtful; see the notes after them.", "values": {"sites": {"In1": {"Vzz_1e21_V_per_m2": -2.1, "asymmetry": 0.87, "isotope": "115In", "quadrupole_coupling_size_MHz": 39.2, "highest_NQR_line_MHz": 6.11}, "In2": {"Vzz_1e21_V_per_m2": -9.96, "asymmetry": 0.37, "isotope": "115In", "quadrupole_coupling_size_MHz": 186, "highest_NQR_line_MHz": 30.6}, "Hf": {"Vzz_1e21_V_per_m2": -2.09, "asymmetry": 0.93, "isotope": "177Hf", "quadrupole_coupling_size_MHz": 170, "highest_NQR_line_MHz": 33.0}, "Br1": {"Vzz_1e21_V_per_m2": -17.8, "asymmetry": 0.95, "Vzz_axis": "at 87° to its shortest bond (to In)", "isotope": "79Br", "quadrupole_coupling_size_MHz": 133, "highest_NQR_line_MHz": 75.8}, "Br2": {"Vzz_1e21_V_per_m2": 13.9, "asymmetry": 0.28, "Vzz_axis": "towards a neighbouring Hf", "isotope": "79Br", "quadrupole_coupling_size_MHz": 104, "highest_NQR_line_MHz": 52.6}, "Br3": {"Vzz_1e21_V_per_m2": 14.6, "asymmetry": 0.36, "Vzz_axis": "towards a neighbouring Hf", "isotope": "79Br", "quadrupole_coupling_size_MHz": 109, "highest_NQR_line_MHz": 55.8}, "Br4": {"Vzz_1e21_V_per_m2": 12.3, "asymmetry": 0.27, "Vzz_axis": "towards a neighbouring Hf", "isotope": "79Br", "quadrupole_coupling_size_MHz": 92.1, "highest_NQR_line_MHz": 46.6}, "Br5": {"Vzz_1e21_V_per_m2": 12.3, "asymmetry": 0.25, "Vzz_axis": "towards a neighbouring Hf", "isotope": "79Br", "quadrupole_coupling_size_MHz": 91.7, "highest_NQR_line_MHz": 46.3}}}, "structure": {"cell": {"a": 11.401, "b": 9.232, "c": 8.608, "beta": 123.06}, "sites": [["In", "2a", 0, 0, 0], ["In", "4b", -0.0086, 0.3044, 0.4286], ["Hf", "2a", 0.493, 0, 0.9323], ["Br", "2a", 0.0038, 0, 0.3655], ["Br", "2a", 0.3053, 0, 0.0152], ["Br", "2a", 0.6764, 0, 0.8421], ["Br", "4b", 0.141, 0.306, 0.1933], ["Br", "4b", 0.3608, 0.2082, 0.696]], "relaxed_in": "r²SCAN+rVV10", "starting_structure": "a calculated one from the Alexandria database"}, "ground_state": {"method": "r²SCAN+rVV10", "program": "dft", "energy_above_hull_meV_per_atom": 56, "magnetic_order": "none"}, "notes_on_the_results": {"notes": ["By Löwdin's projections, Br1's p orbital along the axis of Vzz holds 1.92 electrons, and the two across it 1.72 each on average; Br2's p orbital along the axis of Vzz holds 1.70 electrons, and the two across it 1.82 each on average; Br3's p orbital along the axis of Vzz holds 1.69 electrons, and the two across it 1.82 each on average. These counts move charge from anions to cations, so they compare only between sites with like neighbours, and to about 0.03 electron. In our tests such counts followed large changes of a gradient, but not always those of about 10%.", "Where the asymmetry is near 1, Vzz's sign and axis say little."]}, "run_times": {"this_property": ["r²SCAN+rVV10 single point with electric field gradients (11 atoms, 100 k-points): 21 s on 16 vCPUs (Intel Xeon).", "r²SCAN+rVV10 single point (11 atoms, 100 k-points): 10 s on 16 vCPUs (AMD EPYC).", "Together these used 8.3 vCPU-minutes."]}}